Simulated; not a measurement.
{"formula": "CrNbSe4", "space_group": "P2/m", "property": "relaxed structure and formation energy", "method": {"name": "r²SCAN+rVV10", "program": "dft", "known_error": "On layered crystals in our tests, it missed measured formation enthalpies by 0.08 eV per atom and volumes by 1.9% on average. Its competing phases and elements may have used any of our builds. Put on one zero, their energies agreed within 0.13 meV per atom in nine of ten, but about one magnetic run in fifty ended in another state."}, "notes": ["A learned potential took the relaxation's first steps, and DFT finished it. No distortion of lower symmetry was looked for, except any that an order of spins or orbitals brings, so the crystal may be unstable against one.", "The hull is built from a list of measured and predicted phases of these elements, in the same method. Most of those were relaxed by a learned potential and then loosely by DFT, which in a few left the potential's cell as it was.", "In our tests the cohesive energies of 22 transition metals missed by 0.4 eV per atom on average, and a compound carries its elements' errors in proportion.", "The states at the Fermi level are averaged over about 0.1 eV.", "A label such as Se1 counts that element's sites, in the structure's order.", "The formation energy is relative to antiferromagnetic bcc Cr, bcc Nb and trigonal Se.", "Our list of phases has no other structure of this formula, so none was compared.", "Without a U, r²SCAN+rVV10 can turn an insulating sulfide or selenide with moments into a metal, as r²SCAN did GaV₄S₈ in our tests, though most such metals had no gap in HSE06 either.", "r²SCAN+rVV10 can give a metal moments that are too large, or that the real one lacks, and can choose the wrong order."], "values": {"formation_energy_eV_per_atom": -0.833, "energy_above_hull_meV_per_atom": 34, "cohesive_energy_eV_per_atom": 4.39, "band_gap_eV": 0.0, "states_at_fermi_level_per_eV_per_atom": 0.14, "unenhanced_sommerfeld_coefficient_mJ_per_K2_per_mol_of_atoms": 0.32, "density_g_per_cm3": 5.71, "volume_Å3_per_atom": 22.35, "magnetic_order": "antiferromagnetic", "kind_of_order_is_decided_in_this_method": true, "net_moment_μB_per_formula_unit": 0.0, "dimensions_of_bonding": 2, "is_polar": false, "nearest_neighbours_Å": {"Cr–Se": 2.52, "Nb–Se": 2.57}, "neighbours": {"Cr": "6 Se (2 at 2.52 and 4 at 2.53 Å) [CrSe₆ octahedron, angles 85 to 95°]", "Nb": "6 Se (2 at 2.57 and 4 at 2.59 Å), 4 Cr at 3.49 Å and 2 Nb at 3.50 Å [NbSe₆ octahedron, angles 85 to 95°]", "Se1": "1 Cr at 2.52 Å and 2 Nb at 2.59 Å", "Se2": "2 Cr at 2.53 Å and 1 Nb at 2.57 Å"}, "shortest_distances_of_other_pairs_Å": {"Cr–Cr": 3.5}, "lowest_mixture_of_other_formulas": [{"formula": "Cr2Se3", "space_group": "R-3", "share_of_atoms": 0.417, "formation_energy_eV_per_atom": -0.834, "structure_is_from": "the Materials Project"}, {"formula": "NbSe3", "space_group": "P2_1/m", "share_of_atoms": 0.333, "formation_energy_eV_per_atom": -0.801, "structure_is_from": "the Materials Project"}, {"formula": "NbSe2", "space_group": "P6_3/mmc", "share_of_atoms": 0.25, "formation_energy_eV_per_atom": -1.009, "structure_is_from": "the Materials Project"}], "energy_above_that_mixture_meV_per_atom": 34}, "structure": {"cell": {"a": 6.049, "b": 3.497, "c": 6.617, "beta": 106.63}, "sites": [["Cr", "1a", 0, 0, 0], ["Nb", "1e", 0.5, 0.5, 0], ["Se", "2m", 0.2455, 0, 0.7496], ["Se", "2n", 0.2372, 0.5, 0.2433]], "relaxed_in": "r²SCAN+rVV10", "before_relaxation": {"source": "a calculated one from the Alexandria database", "space_group": "P2/m", "cell": {"a": 5.959, "b": 3.493, "c": 7.297, "beta": 105.7}, "sites": [["Cr", "1a", 0, 0, 0], ["Nb", "1e", 0.5, 0.5, 0], ["Se", "2m", 0.245, 0, 0.7677], ["Se", "2n", 0.2285, 0.5, 0.2236]]}}, "notes_on_the_results": {"notes": ["Through its 6 Se, Cr shares edges with 2 Cr and 4 Nb. Through its 6 Se, Nb shares edges with 4 Cr and 2 Nb.", "The strongest bonds, judged by their lengths, form layers, and the shortest contact between those is Se–Se at 3.76 Å.", "Its electrons could fill whole bands, but these overlap the next by at least 0.88 eV."]}, "run_times": {"relaxation_and_ground_state": ["The learned potential PET-OMat, first guess at the structure, which DFT may not use (6 atoms): 10 s on 4 vCPUs (AMD EPYC).", "r²SCAN+rVV10 single point, 2 runs (6 atoms): 12 s (60 k-points, spin-polarised) and 14 s (336 k-points, light settings) on 4 vCPUs (AMD EPYC).", "r²SCAN+rVV10 single point, 23 runs (spin-polarised, light settings): from 8 s (6 atoms, 336 k-points) to 35 s (24 atoms, 96 k-points) on 16 vCPUs (AMD EPYC), summing to 5.2 min.", "r²SCAN+rVV10 relaxation, 5 runs (spin-polarised): from 22 s (6 atoms, 240 k-points, 9 steps) to 41 s (12 atoms, 336 k-points, 4 steps) on 16 vCPUs (AMD EPYC), summing to 2.4 min.", "r²SCAN+rVV10 single point with band energies (12 atoms, 336 k-points, bands at 260 k-points, spin-polarised): 52 s on 16 vCPUs (AMD EPYC).", "Together these used 2.3 vCPU-hours."]}}